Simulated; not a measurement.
{"formula": "Na3Ca3GaP4", "space_group": "P6_3mc", "property": "Raman spectrum", "method": {"name": "harmonic modes at Γ, from force constants, Born charges and Raman tensors by perturbation theory in r²SCAN, with Placzek's formula for a powder's areas at 532 nm and 300 K, off resonance", "program": "The DFT code, with our own scripts for the modes, their symmetries and their areas", "known_error": "In our tests on 40 insulators, half of 110 measured Raman lines were met within 1.4%, and nine in ten within 7%; the line of largest area was the one that is measured strongest in 8 of 10 crystals (whose spectra we took from memory), and no efficiency was set against a measured one."}, "notes": ["Strongest means of largest area. Widths aren't calculated, and a narrow line may stand taller.", "Only a few kinds of bond are examined in naming a mode's motion, so it may also stretch others.", "Stability away from Γ wasn't calculated.", "The remaining notes are on the crystal's structure and ground state.", "The gap in r²SCAN is typically 20 to 30% too narrow, by our tests."], "caution": "Some of these results are doubtful; see the notes after them.", "values": {"lines_allowed_by_symmetry": 28, "strongest_line_cm-1": 157, "strongest_line_percent_of_area": 48, "strongest_line_efficiency_1e-9_per_cm_per_sr": 1300, "total_efficiency_1e-9_per_cm_per_sr": 2800, "lines": [{"frequency_cm-1": 88, "symmetry": "E2", "area_percent_of_strongest": 1, "kinetic_energy_and_motion": "Ca 49%, Na 30%, P 21%"}, {"frequency_cm-1": 90, "symmetry": "E1", "area_percent_of_strongest": "<1", "kinetic_energy_and_motion": "Na 79%"}, {"frequency_cm-1": 98, "symmetry": "E2", "area_percent_of_strongest": "<1", "kinetic_energy_and_motion": "Na 68%, Ca 24%"}, {"frequency_cm-1": 112, "symmetry": "E2", "area_percent_of_strongest": 3, "kinetic_energy_and_motion": "Ga 48%, P 25%, Ca 20%"}, {"frequency_cm-1": 116, "symmetry": "A1", "area_percent_of_strongest": 28, "kinetic_energy_and_motion": "Na 65%, Ga 26%"}, {"frequency_cm-1": 117, "symmetry": "E2", "area_percent_of_strongest": 7, "kinetic_energy_and_motion": "Ca 48%, Na 46%"}, {"frequency_cm-1": 117, "symmetry": "E1", "area_percent_of_strongest": 7, "kinetic_energy_and_motion": "Na 63%, Ca 16%, P 16%"}, {"frequency_cm-1": 141, "symmetry": "E2", "area_percent_of_strongest": "<1", "kinetic_energy_and_motion": "Ca 67%"}, {"frequency_cm-1": 150, "symmetry": "A1", "area_percent_of_strongest": 10, "kinetic_energy_and_motion": "Ca 53%, Ga 23%, Na 21%"}, {"frequency_cm-1": 157, "symmetry": "A1", "area_percent_of_strongest": 100, "kinetic_energy_and_motion": "Na 57%, Ca 41%"}, {"frequency_cm-1": 162, "symmetry": "E2", "area_percent_of_strongest": "<1", "kinetic_energy_and_motion": "P 58%, Na 21%, Ca 16%; turns GaP₄ groups"}, {"frequency_cm-1": 166, "symmetry": "E1", "area_percent_of_strongest": 1, "kinetic_energy_and_motion": "P 47%, Ga 24%, Ca 17%"}, {"frequency_cm-1": 170, "symmetry": "E1", "area_percent_of_strongest": 6, "kinetic_energy_and_motion": "P 45%, Ca 34%"}, {"frequency_cm-1": 173, "symmetry": "E1", "area_percent_of_strongest": 1, "kinetic_energy_and_motion": "Ca 53%, Na 21%, P 19%"}, {"frequency_cm-1": 184, "symmetry": "E2", "area_percent_of_strongest": "<1", "kinetic_energy_and_motion": "Ca 47%, P 39%"}, {"frequency_cm-1": 184, "symmetry": "A1", "area_percent_of_strongest": 3, "kinetic_energy_and_motion": "Ca 47%, Na 29%"}, {"frequency_cm-1": 199, "symmetry": "E1", "area_percent_of_strongest": 2, "kinetic_energy_and_motion": "Ca 67%, Na 19%"}, {"frequency_cm-1": 205, "symmetry": "A1", "area_percent_of_strongest": "<1", "kinetic_energy_and_motion": "P 66%, Ca 19%"}, {"frequency_cm-1": 207, "symmetry": "E1", "area_percent_of_strongest": 4, "kinetic_energy_and_motion": "P 62%, Ca 24%; bends GaP₄ groups"}, {"frequency_cm-1": 212, "symmetry": "E2", "area_percent_of_strongest": 1, "kinetic_energy_and_motion": "P 62%, Na 20%, Ca 18%"}, {"frequency_cm-1": 224, "symmetry": "E1", "area_percent_of_strongest": "<1", "kinetic_energy_and_motion": "P 79%"}, {"frequency_cm-1": 239, "symmetry": "E2", "area_percent_of_strongest": 5, "kinetic_energy_and_motion": "Na 70%"}, {"frequency_cm-1": 260, "symmetry": "E2", "area_percent_of_strongest": 3, "kinetic_energy_and_motion": "P 89%; bends GaP₄ groups"}, {"frequency_cm-1": 267, "symmetry": "E1", "area_percent_of_strongest": 5, "kinetic_energy_and_motion": "Na 56%, Ca 25%, P 18%"}, {"frequency_cm-1": 287, "symmetry": "A1", "area_percent_of_strongest": 12, "kinetic_energy_and_motion": "P 88%; stretches Ga–P antisymmetrically"}, {"frequency_cm-1": 321, "symmetry": "E2", "area_percent_of_strongest": 7, "kinetic_energy_and_motion": "P 72%, Ga 20%; stretches Ga–P antisymmetrically"}, {"frequency_cm-1": 335, "symmetry": "A1", "area_percent_of_strongest": "<1", "kinetic_energy_and_motion": "P 97%; stretches Ga–P"}, {"frequency_cm-1": 336, "symmetry": "E1", "area_percent_of_strongest": "<1", "kinetic_energy_and_motion": "P 68%, Ga 23%; stretches Ga–P antisymmetrically"}], "optical_modes_by_where_symmetry_allows_them": {"Raman": "11E2", "Raman and infrared": "7A1 + 10E1", "neither Raman nor infrared": "3A2 + 8B1 + 3B2"}, "mean_electronic_permittivity": 6.7}, "structure": {"cell": {"a": 9.15, "c": 7.017}, "sites": [["Na", "6c", 0.1364, 0.8636, 0], ["Ca", "6c", 0.4757, 0.5243, 0.3272], ["Ga", "2b", "1/3", "2/3", 0.7064], ["P", "2b", "1/3", "2/3", 0.0551], ["P", "6c", 0.1913, 0.8087, 0.5998]], "relaxed_in": "r²SCAN", "starting_structure": "a measured one from the Crystallography Open Database"}, "ground_state": {"method": "r²SCAN", "program": "dft", "energy_above_hull_meV_per_atom": 0, "magnetic_order": "none"}, "notes_on_the_results": {"notes": ["In the vibration at 157 cm⁻¹, with the largest move of an atom taken as 0.1 Å, the first-order changes of length include −0.03 to +0.10 Å for Na–P (2.79 to 3.14 Å long, and changing most at 3.14) and −0.06 to +0.05 Å for Ca–P (2.96 to 3.42 Å long, and changing most at 3.42).", "For the three strongest lines, the sites with at least 15% of the kinetic energy are: Na (57%) and Ca (41%) in the A1 line at 157 cm⁻¹; Na (65%) and Ga (26%) in the A1 line at 116 cm⁻¹; P1 (82%) in the A1 line at 287 cm⁻¹. An element's sites are numbered in the structure's order.", "With a least direct gap of only 1.14 eV in r²SCAN, the Raman strengths are rough, and in our test a gap of 1.2 eV gave ZnO the wrong strongest line. They grow fast as a gap narrows, so any error in the gap shows in them, and a laser of 2.33 eV that is near the real gap, or above it, gives other strengths, by resonance.", "Polar modes are given at their transverse frequencies, with only the Raman area that is scattered within about 15 cm⁻¹ of those. Their longitudinal and oblique waves scatter at other frequencies, up to 359 cm⁻¹, and are left out of the lines, the total and the shares."]}, "run_times": {"this_property": ["r²SCAN DFPT Γ-point phonons, permittivity and Born charges with their ground state (22 atoms, 80 k-points, further k-points of its own for the field's response): 2.2 min on 16 vCPUs (AMD EPYC).", "r²SCAN DFPT Raman tensors and χ⁽²⁾ with their ground state (22 atoms, 36 k-points, 175-point k-mesh for the density and further k-points of its own for the field's response): 5.3 min on 16 vCPUs (AMD EPYC).", "Together these used 2.0 vCPU-hours."]}}